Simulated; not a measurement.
{"formula": "TaV2Te6", "space_group": "C2/m", "property": "orbital make-up of the electronic states", "method": {"name": "r²SCAN+rVV10, with Löwdin's projections of the states", "program": "our DFT code", "known_error": "In our tests on 61 crystals, our DFT code and VASP agreed within 0.05 eV on a centre and 1 point on a share nine times in ten, but another choice of orbitals often changes a share by 10 to 60% of itself, and typically moves a centre by 0.1 eV, or by 0.3 for an early metal's d and 0.7 for a metal's p."}, "notes": ["Our DFT code projects the states on free atoms' orbitals, made orthogonal by Löwdin's method, and our own script averages over energy, so counts and shares are approximate.", "A shell's centre is the mean energy of the middle 80% of its filled states, over all its element's atoms, and its marks are the means around their 10% and 90% points. Its count includes its share of the bonds, so a formally empty shell has one too.", "Energies are from the Fermi level, and states are counted down to −17 eV. A shell may have gaps between its marks, so its centre is a mean and needn't be a level. Weight in a distant band can pull a mark far out, and the centre too.", "Densities of states are of both spins, and are converged to about 5%, except beside narrow peaks and in dips. Those at the Fermi level are averaged over about 0.1 eV, so beside a steep edge they take in its tail.", "The rest of the states lies in shells that aren't named, such as most elements' outer s, or in no orbital, as between the atoms. Most metals' empty p shells aren't projected on, so their neighbours' counts and shares take in part of that weight.", "These states are calculated without spin–orbit coupling, which would split Ta 5d and Te 5p.", "The remaining notes are on the crystal's structure and ground state.", "r²SCAN+rVV10 can give a metal moments that are too large, or that the real one lacks, and can choose the wrong order."], "caution": "The crystal's structure or ground state is in some doubt; see the notes after the results.", "structure": {"cell": {"a": 14.042, "b": 3.764, "c": 10.917, "beta": 120.84}, "sites": [["Ta", "2a", 0, 0, 0], ["V", "4i", 0.3281, 0, 0.6535], ["Te", "4i", 0.0056, 0, 0.2559], ["Te", "4i", 0.3327, 0, 0.4139], ["Te", "4i", 0.3305, 0, 0.9107]], "relaxed_in": "r²SCAN+rVV10", "starting_structure": "a calculated one from the Alexandria database"}, "values": {"filled_shells": {"Ta 5d": {"electrons_per_atom": 3.9, "centre_eV": -2.82, "lower_mark_eV": null, "upper_mark_eV": -0.6}, "V 3d": {"electrons_per_atom": 3.9, "centre_eV": -1.54, "lower_mark_eV": -4.0, "upper_mark_eV": -0.2}, "Te 5s": {"electrons_per_atom": 1.8, "centre_eV": -11.12, "lower_mark_eV": -12.1, "upper_mark_eV": -7.7}, "Te 5p": {"electrons_per_atom": 4.3, "centre_eV": -2.74, "lower_mark_eV": -4.7, "upper_mark_eV": -1.0}}, "states_at_the_fermi_level_per_eV_per_atom": 0.28, "mean_states_per_eV_per_atom_in_ranges_from_the_fermi_level": {"−1.5 to 0 eV": 0.76, "−0.3 to 0 eV": 0.72, "0 to 0.3 eV": 0.16, "0 to 1.5 eV": 0.51}, "shares_at_the_fermi_level_percent": {"V 3d": 48, "Te 5p": 35, "Ta 5d": 14, "Te 5s": 1, "the rest": 3}, "states_at_the_fermi_level_per_eV_per_atom_of_its_element": {"Ta 5d": 0.36, "V 3d": 0.61, "Te 5s": 0.003, "Te 5p": 0.15}}, "ground_state": {"method": "r²SCAN+rVV10", "program": "our DFT code", "energy_above_hull_meV_per_atom": 62, "magnetic_order": "ferromagnetic", "kind_of_order_is_decided_in_this_method": false}, "notes_on_the_results": {"notes": ["Part of Ta 5d lies far down, among the s bands, which pull its lower mark down to −7.4 eV, so that isn't given as a value.", "Within 1.5 eV of the Fermi level the density of states, per eV and atom and averaged over about 0.1 eV, is highest (1.08) at the lower end of that range. Within 1.5 eV of the Fermi level it is lowest (0.16) at +0.15 eV.", "The remaining notes are on the crystal's structure and ground state.", "Another structure of this formula, one from OQMD in space group C2/m too but with its atoms arranged differently, lies 5 meV per atom below the crystal.", "The magnetic order is undecided, since the lowest states are too close to rank with confidence.", "Spin–orbit coupling takes the ground state's density of states at the Fermi level from 0.28 to 0.23 per eV per atom."]}, "run_times": {"this_property": ["Our DFT code, r²SCAN+rVV10 single point with density of states (9 atoms, 10×10×10 k-mesh, 19×19×19 k-mesh for the density of states, spin-polarised): 8.1 min on 16 vCPUs (AMD EPYC)."]}}